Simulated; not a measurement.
{"formula": "Sc2BiTe", "space_group": "Pbcm", "property": "relaxed structure and formation energy", "method": {"name": "r²SCAN+rVV10", "program": "our DFT code", "known_error": "On compounds with a large volume per atom in our tests, it missed measured formation enthalpies by 0.06 eV per atom and volumes by 1.7% on average. Its competing phases and elements may have used any of our builds. Put on one zero, their energies agreed within 0.13 meV per atom in nine of ten, but about one magnetic run in fifty ended in another state."}, "notes": ["A learned potential took the relaxation's first steps, and DFT finished it. No distortion of lower symmetry was looked for, except any that an order of spins or orbitals brings, so the crystal may be unstable against one.", "The values with spin–orbit coupling rest on a further run, with no atom moved. All the others leave it out. In our tests on six compounds, our DFT code and VASP differed by 0.01 eV per atom on average in the coupling's effect on the formation energy.", "The hull is built from a list of measured and predicted phases of these elements, in the same method. Most of those were relaxed by a learned potential and then loosely by DFT, which in a few left the potential's cell as it was.", "In our tests the cohesive energies of 22 transition metals missed by 0.4 eV per atom on average, and a compound carries its elements' errors in proportion.", "Without spin–orbit coupling, which lowers free atoms of Tl, Pb, Bi and Po, the cohesive energy is too high.", "The states at the Fermi level are averaged over about 0.1 eV.", "A label such as Sc1 counts that element's sites, in the structure's order.", "The formation energy is relative to hcp Sc (ferromagnetic in r²SCAN+rVV10, unlike the real metal; the moments lower that metal by about 40 meV per Sc atom), rhombohedral Bi and trigonal Te.", "Our list of phases has no other structure of this formula, so none was compared."], "values": {"formation_energy_eV_per_atom": -1.129, "energy_above_hull_meV_per_atom": 0, "cohesive_energy_eV_per_atom": 4.5, "band_gap_eV": 0.0, "states_at_fermi_level_per_eV_per_atom": 0.49, "unenhanced_sommerfeld_coefficient_mJ_per_K2_per_mol_of_atoms": 1.16, "density_g_per_cm3": 6.71, "volume_Å3_per_atom": 26.4, "magnetic_order": "none", "formation_energy_with_spin_orbit_eV_per_atom": -1.112, "band_gap_with_spin_orbit_eV": 0.0, "states_at_fermi_level_with_spin_orbit_per_eV_per_atom": 0.51, "dimensions_of_bonding": 3, "is_polar": false, "nearest_neighbours_Å": {"Sc–Bi": 2.97, "Sc–Te": 2.97}, "neighbours": {"Sc1": "2 Bi at 2.97 Å, 4 Te (2 at 2.97 and 2 at 2.98 Å) and 2 Sc at 3.43 Å", "Sc2": "4 Bi at 2.98 Å, 2 Te at 2.99 Å and 2 Sc at 3.43 Å", "Bi": "6 Sc (2 at 2.97 and 4 at 2.98 Å) [trigonal prism]", "Te": "6 Sc (2 at 2.97, 2 at 2.98 and 2 at 2.99 Å) [distorted TeSc₆ trigonal prism]"}, "lowest_mixture_of_other_formulas": [{"formula": "Sc6Bi5Te", "space_group": "C2/m", "share_of_atoms": 0.6, "formation_energy_eV_per_atom": -0.947, "structure_is_from": "Alexandria"}, {"formula": "ScTe", "space_group": "P6_3/mmc", "share_of_atoms": 0.4, "formation_energy_eV_per_atom": -1.363, "structure_is_from": "the Materials Project"}], "energy_above_that_mixture_meV_per_atom": -16}, "structure": {"cell": {"a": 8.436, "b": 7.302, "c": 6.858}, "sites": [["Sc", "4c", 0.1257, 0.25, 0], ["Sc", "4c", 0.6237, 0.25, 0], ["Bi", "4d", 0.3737, 0.0831, 0.25], ["Te", "4d", 0.1239, 0.5837, 0.25]], "relaxed_in": "r²SCAN+rVV10", "before_relaxation": {"source": "a calculated one from the Open Quantum Materials Database", "space_group": "Pbcm", "cell": {"a": 8.501, "b": 7.338, "c": 6.872}, "sites": [["Sc", "4c", 0.124, 0.25, 0], ["Sc", "4c", 0.6258, 0.25, 0], ["Bi", "4d", 0.374, 0.0848, 0.25], ["Te", "4d", 0.124, 0.5832, 0.25]]}}, "notes_on_the_results": {"notes": ["Through its 4 Te, Sc1 shares edges with 5 Sc, and corners with 10 Sc (Sc–Te–Sc 90 to 132°). Through its 2 Te, Sc2 shares an edge with 1 Sc, and corners with 8 Sc (Sc–Te–Sc 70 to 132°). That count leaves out Bi.", "The relaxed crystal is itself among the listed phases, one from OQMD.", "No lower state came from starting with parallel or opposed spins."]}, "run_times": {"relaxation_and_ground_state": ["The learned potential PET-MAD, first guess at the structure, which DFT may not use (16 atoms): 11 s on 4 vCPUs (AMD EPYC).", "Our DFT code, r²SCAN+rVV10 single point, 7 runs (16 atoms): from 12 s (96 k-points, light settings) to 78 s (96 k-points, spin-polarised, light settings) on 4 vCPUs, summing to 4.7 min.", "Our DFT code, r²SCAN+rVV10 single point, 4 runs (16 atoms, 96 k-points, spin-polarised, light settings): 8 to 15 s each on 16 vCPUs (AMD EPYC), summing to 46 s.", "Our DFT code, r²SCAN+rVV10 relaxation (16 atoms, 96 k-points, 5 steps): 4 s on one H100 GPU.", "Our DFT code, r²SCAN+rVV10 single point with band energies (16 atoms, 120 k-points, bands at 120 k-points): 54 s on 4 vCPUs (Intel Xeon 6975P-C).", "Our DFT code, r²SCAN+rVV10 single point with density of states (16 atoms, 54 k-points, 432-point k-mesh for the density of states): 20 s on 16 vCPUs (Intel Xeon).", "Our DFT code, r²SCAN+rVV10+SOC single point with density of states (16 atoms, 54 k-points, 432-point k-mesh for the density of states): 45 s on 16 vCPUs (AMD EPYC).", "Together these used 53 vCPU-minutes and 4 s of an H100."]}}